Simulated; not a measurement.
{"formula": "Y2Ta2C3", "space_group": "C2/m", "property": "plasma frequency and Fermi velocity", "method": {"name": "r²SCAN", "program": "The DFT code and BoltzTraP2 26.3.1", "known_error": "In our tests on 28 metals, its plasma frequencies missed the measured ones by 13% in the median and were mostly too high, most of all in the magnets Fe and FeSn, at 1.7 and 2.6 times the measured."}, "notes": ["BoltzTraP2 interpolated the bands from 4521 irreducible k-points. The sums over the Fermi surface are at 300 K, without spin–orbit coupling. The plasma frequency is Drude's, unscreened. All electrons are taken to have one mean free path λ, which isn't calculated. Correlations that make electrons heavier are left out."], "structure": {"cell": {"a": 11.727, "b": 3.388, "c": 5.784, "beta": 108.68}, "sites": [["Y", "4i", 0.3892, 0, 0.1662], ["Ta", "4i", 0.1482, 0, 0.334], ["C", "2a", 0, 0, 0], ["C", "4i", 0.2546, 0, 0.7291]], "relaxed_in": "r²SCAN", "starting_structure": "a calculated one from the Alexandria database"}, "values": {"plasma_frequency_eV": 3.25, "rms_fermi_velocity_1e5_m_per_s": 3.8, "resistivity_times_mean_free_path_1e-16_ohm_m2": 19.8, "lowest_plasma_frequency_eV": 2.1, "highest_plasma_frequency_eV": 4.38, "resistivity_times_mean_free_path_along_best_axis_1e-16_ohm_m2": 11.0, "resistivity_times_mean_free_path_along_worst_axis_1e-16_ohm_m2": 44.9}, "ground_state": {"method": "r²SCAN", "program": "dft", "energy_above_hull_meV_per_atom": 1, "magnetic_order": "none"}, "notes_on_the_results": {"notes": ["The plasma frequency is 4.38 eV along b, 2.82 at 8° from the normal to the bc plane and 2.10 at 8° from c, with a root mean square of 3.25. On their own k-mesh, these sums have 0.43 states per eV and atom at the Fermi level.", "The resistivity times λ is 11.0 × 10⁻¹⁶ Ω m² along b, 26.1 at 9° from a and 44.9 at 9° from the normal to the ab plane, with a harmonic mean of 19.8."]}, "run_times": {"this_property": ["r²SCAN single point with band energies, 8 runs (7 atoms, 432 k-points): from 8 s (bands at 320 k-points) to 21 s (bands at 2,261 k-points) on 16 vCPUs (AMD EPYC), summing to 1.7 min.", "BoltzTraP2, band interpolation and Boltzmann transport, 3 runs (7 atoms, 3 bands): from 3 s (214 irreducible k-points) to 10 s (1,513 irreducible k-points) on 4 vCPUs (AMD EPYC), summing to 16 s.", "BoltzTraP2, band interpolation and Boltzmann transport (7 atoms, 3 bands, 4,521 irreducible k-points): 40 s on 32 vCPUs (Intel Xeon).", "Together these used 50 vCPU-minutes."]}}